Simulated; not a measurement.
{"formula": "La3ONSe2", "space_group": "C2/m", "property": "band gap", "method": {"name": "HSE06, without phonons or spin–orbit coupling, but for the values that name the coupling", "program": "dft", "known_error": "In our tests on 150 semiconductors to which it gave 1 to 4 eV, HSE06 missed the measured gap by 0.3 eV on average, and was up to about 1 eV too narrow in ionic ones."}, "notes": ["HSE06's band edges were sought on its k-mesh, at points where the ground state's bands lie at or near their edges, and where its own levels pointed to a narrower gap. So a place that symmetry doesn't fix is usually taken from those bands, and is only rough.", "Coordinates of k are in the reciprocal axes of the conventional cell."], "structure": {"cell": {"a": 16.218, "b": 4.165, "c": 10.097, "beta": 94.52}, "sites": [["La", "4i", 0.0327, 0, 0.2713], ["La", "4i", 0.2044, 0, 0.6738], ["La", "4i", 0.388, 0, 0.047], ["O", "4i", 0.4721, 0, 0.8539], ["N", "4i", 0.1047, 0, 0.8165], ["Se", "4i", 0.206, 0, 0.1553], ["Se", "4i", 0.3784, 0, 0.5126]], "relaxed_in": "r²SCAN", "starting_structure": "a calculated one, made by putting other elements into a structure from the Materials Project or the Crystallography Open Database and relaxing it with the learned potential PET-OMat"}, "values": {"band_gap_eV": 2.69, "gap_type": "indirect", "valence_top_at": "near k = (0, 0.41, 0)", "conduction_bottom_at": "zone-boundary point k = (1, 0, 0)", "least_direct_gap_eV": 2.81, "least_direct_gap_at": "zone-boundary point k = (1, 0, 0)", "band_gap_with_spin_orbit_eV": 2.68}, "ground_state": {"method": "r²SCAN", "program": "dft", "energy_above_hull_meV_per_atom": 6, "band_gap_eV": 2.18, "magnetic_order": "none"}, "notes_on_the_results": {"notes": ["The gap with spin–orbit coupling is HSE06's, less the 0.01 eV that the coupling takes from the gap in r²SCAN on this structure."]}, "run_times": {"this_property": ["HSE06 single point with band energies (14 atoms, 36 k-points, bands at 6 k-points): 40 s on 16 vCPUs (AMD EPYC).", "r²SCAN+SOC single point with band energies (14 atoms, 36 k-points, with a search for the band edges over many further k-points): 60 s on 16 vCPUs (Intel Xeon).", "Together these used 27 vCPU-minutes.", "Of these, the runs added for a study of the band edges with spin–orbit coupling (methods run: r²SCAN+SOC) used 16 vCPU-minutes.", "A calculation may also rest on runs that weren't added for it."]}}